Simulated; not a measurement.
{"fragment": "CN", "formula": "CN", "face": "Al₃Ta(110)", "about": "Part of a network of reactions for the thermal atomic layer deposition of Al3Ta on itself. The slab was cut from the crystal at rev-vdW-DF2's lattice (a = 3.846, c = 8.550 Å), and is 8.1 Å thick, with its lowest 57% of atoms held and Al outermost. In rev-vdW-DF2 it had the lowest surface energy of 23 endings of 9 low-index faces that aren't polar, each in its smallest cell, at chemical potentials midway between those of the film's equilibria with its two neighbouring solids. In rev-vdW-DF2's tests of this slab with Cl, CO and an adatom, a finer k-mesh than the energies' moved an energy of adsorption by up to 0.01 eV (0.7%), a wider cell (where the site was the same) by 0.01 eV (0.6%), and more held layers by 0.04 eV (2.3%), where the percentages are of those energies' mean size.", "method": "Plane-wave PAW DFT. rev-vdW-DF2 made the structures and vibrations, from starts that learned potentials proposed, and r²SCAN+rVV10, optB88-vdW and RPBE are single points on those structures. optB88-vdW is close kin to rev-vdW-DF2, so their agreement shows little, and RPBE has no dispersion, so it binds large fragments too weakly. A star marks what is adsorbed. Each fragment is alone in its cell on a clean face, where a film that grows is crowded and rough. Energies are electronic, with no zero-point energy unless they say so. The slab is Al66Ta18, with its lowest 48 atoms held, in a cell of 1.40 nm² by 25 Å, with a dipole correction. Its k-mesh is 2×2 shifted for structures and 3×3 for energies, which are extrapolated from a Gaussian smearing of 0.2 eV. Each energy had a search for lower electronic states. rev-vdW-DF2's also tested for a magnet, and the other methods have spin only where it found one. Free molecules and solids were relaxed in rev-vdW-DF2 too, in cells and meshes of their own, and each method has one cutoff for them and the slab. Atoms count as bonded within 1.22 times the sum of their covalent radii plus 0.1 Å, and hollows of different stacking aren't told apart. Wavenumbers are with the slab held still, so by the reduced mass the stretch of a bond to one of its atoms is too low, by up to about half where that atom is much the lighter.", "search": "The learned potential PET-MAD relaxed 40 starts, which were made by docking it at random sites. It then tried 16 changes to the lowest. Another learned potential relaxed 48 more starts. DFT relaxed 3 of the proposed structures.", "known_errors": ["Against 9 binding energies of H, O and small molecules on Ru, Rh and Ir, derived from measurements, the mean absolute error was 0.33 eV (29% of the mean size) in rev-vdW-DF2, 0.49 (43%) in r²SCAN+rVV10, 0.33 (29%) in optB88-vdW and 0.29 (25%) in RPBE. In rev-vdW-DF2, all of them were too strong. RPBE's error is mostly that of NH₃ and two alkanes, which it binds too weakly or not at all. In rev-vdW-DF2, 7 differences between them of over 0.2 eV (0.61 on average) were 25% off, and 100% had the right sign. So rev-vdW-DF2 missed our pass mark (0.2 eV and 25%, with differences under 50% off and 85% right in sign). Trends between faces are barely tested. No measured case had a halogen, a precursor or a large ligand, or was on Mo or a compound.", "A random 75 early fragments were searched again, about three times as hard and from another seed. In rev-vdW-DF2 that found a state over 0.1 eV lower (3% of a mean formation energy) in 6 of them, by at most 0.8 eV. The larger ones among them had had about 50 to 65 starts on PET-MAD, where later ones have 112."], "formation_energy_eV": {"reaction": "CH4(g) + NH3(g) → CN* + 3.5 H2(g)", "rev-vdW-DF2": 2.27, "r²SCAN+rVV10": 2.57, "optB88-vdW": 2.16, "RPBE": 2.85, "range": "0.69 eV, 28% of their mean size (0.41 eV without RPBE)", "signs": "agree"}, "in_rev-vdW-DF2": {"bonded": "C to 2 Al and 1 Ta; N to 2 Al", "bonds_to_the_slab_Å": {"C1–Ta(s)": [2.03], "C1–Al(s)": [2.14, 2.14], "N2–Al(s)": [2.04, 2.04]}, "own_bonds_Å": {"C1–N2": 1.27}, "bader_charge_e": -1.88, "bader_charges_e": {"C1": -0.29, "N2": -1.58}, "work_function_eV": {"clean": 4.01, "with_it": 4.11}, "d_band_centre_of_the_bonded_atoms_when_clean_eV": 0.47, "largest_move_of_a_slab_atom_Å": 0.28, "wavenumbers_cm-1": "260 297 426 494 495 1469", "poses_and_their_eV_above_it_on_the_structures_mesh": [["C to 2 Al and 1 Ta; N to 2 Al", 0.0], ["C to 2 Al; N to 1 Al", 0.16], ["C to 1 Al", 0.29]], "structure_Å": "C1 0.00 0.00 0.59; N2 0.00 -0.97 1.41; Ta(s) 0.00 0.92 -1.22; Al(s) 1.52 -1.43 0.12; Al(s) -1.52 -1.44 0.12"}, "run_times": ["a search for a fragment's poses with the learned potential PET-MAD (86 atoms): 193 s on 16 vCPUs (AMD EPYC).", "relaxations with a learned potential, and not DFT (86 atoms): 6 s on one shared H100.", "rev-vdW-DF2 relaxation of a slab, 4 runs (84 to 86 atoms): 35 to 226 s each on 16 vCPUs (AMD EPYC, Intel Xeon).", "rev-vdW-DF2 single point on a slab, with a search for lower electronic states, 3 runs (84 to 86 atoms): 18 to 370 s each on 16 vCPUs (AMD EPYC, Intel Xeon).", "r²SCAN+rVV10 single point on a slab, with a search for lower electronic states, 2 runs (84 to 86 atoms): 126 to 204 s each on 16 vCPUs (AMD EPYC, Intel Xeon).", "optB88-vdW single point on a slab, with a search for lower electronic states, 2 runs (84 to 86 atoms): 29 to 268 s each on 16 vCPUs (AMD EPYC, Intel Xeon).", "RPBE single point on a slab, with a search for lower electronic states, 2 runs (84 to 86 atoms): 28 to 125 s each on 16 vCPUs (AMD EPYC, Intel Xeon).", "rev-vdW-DF2 force constants of an adsorbate by finite differences in the DFT code (86 atoms): 182 s on 16 vCPUs (AMD EPYC)."]}